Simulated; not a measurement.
{"series": "A molecule breaks one of a surface atom's bonds (the etchant: HBr; the proton's relay: none; the surface: Ge(100)-(2×1), with one Br on each dimer atom; the site: 1; the atom's end groups at first: Br; the kind of bond: one to the solid; the earlier steps' gas: HBr)", "what_changes": "the number of earlier steps on that atom, and where an atom has unlike bonds the one that breaks", "about": "These values are gathered from the members' own records, and the series may have further members that aren't given here. A pair of members is compared in the methods that have both. The methods disagree on it if two put it in opposite orders, each by more than any stated margin, and it's otherwise too close to tell if one is within that margin. Signs are counted likewise. A percentage is null where the mean size is within the margin. Agreement between methods doesn't show that they're right.", "quantities": [{"quantity": "the barrier from the lowest earlier minimum on the surface to the saddle, in eV", "methods_and_checks": [{"for": ["0, (*Ge)₂(*GeBr)GeBr, bond to *Ge (a back bond)"], "about": "Plane-wave PAW DFT on slabs in VASP 6.6.1, with no zero-point terms. A learned potential proposed the structures, r²SCAN+rVV10 converged them, and any other method is a single point on those. Where 17 saddles from the same search were set against experiments, mostly for small molecules on silicon and metals, r²SCAN+rVV10's energy from the gas was off by 0.38 eV on average (70% of their mean size), and too low in 16. Against seven measured activation energies of eliminations from silanes, halodisilanes and germanes in the gas, r²SCAN+rVV10 with zero-point terms was off by 0.18 eV on average (8%), and missed our mark on the changes between like reactions (0.28 eV off, or about 100% of their mean size). On those molecules ωB97M-V (7%) and CCSD(T) (5%) met our marks. The highest step of one atom's removal didn't predict the measured activation energies of eight whole etches of Si and SiO₂, and missed our mark. Three of those, all by halogens or their atoms, had a stage for which no path to a stable product was found, and the other five were off by 0.8 eV on average (about 80%). These checks, and any counts of repeated searches, are from calculations in our DFT code, another code. The quickest 26 of 28 steps that were searched afresh in both codes had the same sort of outcome, though in one a search found only a part of the path. Their r²SCAN+rVV10 barriers and other energies differed by a mean 0.018 eV (under 2%), and by at most 0.05 eV but for two reaction energies (0.13 and 0.28 eV), whose searches probably found different products. The other 2 weren't compared. RPBE has no dispersion term, so can put a state that dispersion binds, as it does a large adsorbed molecule, far too high. The methods' agreement is therefore also counted without it."}, {"for": ["0, (*Ge)₂(*GeBr)GeBr, bond to *GeBr (a dimer bond)", "1, (*Ge)₂GeBr₂, bond to *Ge (a back bond)", "2, (*Ge)GeBr₃, bond to *Ge (a back bond)"], "about": "Plane-wave PAW DFT on slabs in VASP 6.6.1, with no zero-point terms. A learned potential proposed the structures, r²SCAN+rVV10 converged them, and any other method is a single point on those. Where 17 saddles from the same search were set against experiments, mostly for small molecules on silicon and metals, r²SCAN+rVV10's energy from the gas was off by 0.38 eV on average (70% of their mean size), and too low in 16. Against seven measured activation energies of eliminations from silanes, halodisilanes and germanes in the gas, r²SCAN+rVV10 with zero-point terms was off by 0.18 eV on average (8%), and missed our mark on the changes between like reactions (0.28 eV off, or about 100% of their mean size). On those molecules ωB97M-V (7%) and CCSD(T) (5%) met our marks. The highest step of one atom's removal didn't predict the measured activation energies of eight whole etches of Si and SiO₂, and missed our mark. Three of those, all by halogens or their atoms, had a stage for which no path to a stable product was found, and the other five were off by 0.8 eV on average (about 80%). These checks, and any counts of repeated searches, are from calculations in our DFT code, another code. The quickest 26 of 28 steps that were searched afresh in both codes had the same sort of outcome, though in one a search found only a part of the path. Their r²SCAN+rVV10 barriers and other energies differed by a mean 0.018 eV (under 2%), and by at most 0.05 eV but for two reaction energies (0.13 and 0.28 eV), whose searches probably found different products. The other 2 weren't compared. RPBE has no dispersion term, so can put a state that dispersion binds, as it does a large adsorbed molecule, far too high. The methods' agreement is therefore also counted without it. A value “on a cluster” is a hybrid's on the slab, corrected to the named method on a cluster that is cut from it, and so isn't independent of that hybrid's."}]}, {"quantity": "the largest rise on the whole way from the reactants to the products, any desorption included, in eV", "methods_and_checks": [{"for": ["0, (*Ge)₂(*GeBr)GeBr, bond to *Ge (a back bond)"], "about": "Plane-wave PAW DFT on slabs in VASP 6.6.1, with no zero-point terms. A learned potential proposed the structures, r²SCAN+rVV10 converged them, and any other method is a single point on those. Where 17 saddles from the same search were set against experiments, mostly for small molecules on silicon and metals, r²SCAN+rVV10's energy from the gas was off by 0.38 eV on average (70% of their mean size), and too low in 16. Against seven measured activation energies of eliminations from silanes, halodisilanes and germanes in the gas, r²SCAN+rVV10 with zero-point terms was off by 0.18 eV on average (8%), and missed our mark on the changes between like reactions (0.28 eV off, or about 100% of their mean size). On those molecules ωB97M-V (7%) and CCSD(T) (5%) met our marks. The highest step of one atom's removal didn't predict the measured activation energies of eight whole etches of Si and SiO₂, and missed our mark. Three of those, all by halogens or their atoms, had a stage for which no path to a stable product was found, and the other five were off by 0.8 eV on average (about 80%). These checks, and any counts of repeated searches, are from calculations in our DFT code, another code. The quickest 26 of 28 steps that were searched afresh in both codes had the same sort of outcome, though in one a search found only a part of the path. Their r²SCAN+rVV10 barriers and other energies differed by a mean 0.018 eV (under 2%), and by at most 0.05 eV but for two reaction energies (0.13 and 0.28 eV), whose searches probably found different products. The other 2 weren't compared. RPBE has no dispersion term, so can put a state that dispersion binds, as it does a large adsorbed molecule, far too high. The methods' agreement is therefore also counted without it."}, {"for": ["0, (*Ge)₂(*GeBr)GeBr, bond to *GeBr (a dimer bond)", "1, (*Ge)₂GeBr₂, bond to *Ge (a back bond)", "2, (*Ge)GeBr₃, bond to *Ge (a back bond)"], "about": "Plane-wave PAW DFT on slabs in VASP 6.6.1, with no zero-point terms. A learned potential proposed the structures, r²SCAN+rVV10 converged them, and any other method is a single point on those. Where 17 saddles from the same search were set against experiments, mostly for small molecules on silicon and metals, r²SCAN+rVV10's energy from the gas was off by 0.38 eV on average (70% of their mean size), and too low in 16. Against seven measured activation energies of eliminations from silanes, halodisilanes and germanes in the gas, r²SCAN+rVV10 with zero-point terms was off by 0.18 eV on average (8%), and missed our mark on the changes between like reactions (0.28 eV off, or about 100% of their mean size). On those molecules ωB97M-V (7%) and CCSD(T) (5%) met our marks. The highest step of one atom's removal didn't predict the measured activation energies of eight whole etches of Si and SiO₂, and missed our mark. Three of those, all by halogens or their atoms, had a stage for which no path to a stable product was found, and the other five were off by 0.8 eV on average (about 80%). These checks, and any counts of repeated searches, are from calculations in our DFT code, another code. The quickest 26 of 28 steps that were searched afresh in both codes had the same sort of outcome, though in one a search found only a part of the path. Their r²SCAN+rVV10 barriers and other energies differed by a mean 0.018 eV (under 2%), and by at most 0.05 eV but for two reaction energies (0.13 and 0.28 eV), whose searches probably found different products. The other 2 weren't compared. RPBE has no dispersion term, so can put a state that dispersion binds, as it does a large adsorbed molecule, far too high. The methods' agreement is therefore also counted without it. A value “on a cluster” is a hybrid's on the slab, corrected to the named method on a cluster that is cut from it, and so isn't independent of that hybrid's."}]}, {"quantity": "the saddle's energy from the gas, in eV", "methods_and_checks": [{"for": ["0, (*Ge)₂(*GeBr)GeBr, bond to *Ge (a back bond)"], "about": "Plane-wave PAW DFT on slabs in VASP 6.6.1, with no zero-point terms. A learned potential proposed the structures, r²SCAN+rVV10 converged them, and any other method is a single point on those. Where 17 saddles from the same search were set against experiments, mostly for small molecules on silicon and metals, r²SCAN+rVV10's energy from the gas was off by 0.38 eV on average (70% of their mean size), and too low in 16. Against seven measured activation energies of eliminations from silanes, halodisilanes and germanes in the gas, r²SCAN+rVV10 with zero-point terms was off by 0.18 eV on average (8%), and missed our mark on the changes between like reactions (0.28 eV off, or about 100% of their mean size). On those molecules ωB97M-V (7%) and CCSD(T) (5%) met our marks. The highest step of one atom's removal didn't predict the measured activation energies of eight whole etches of Si and SiO₂, and missed our mark. Three of those, all by halogens or their atoms, had a stage for which no path to a stable product was found, and the other five were off by 0.8 eV on average (about 80%). These checks, and any counts of repeated searches, are from calculations in our DFT code, another code. The quickest 26 of 28 steps that were searched afresh in both codes had the same sort of outcome, though in one a search found only a part of the path. Their r²SCAN+rVV10 barriers and other energies differed by a mean 0.018 eV (under 2%), and by at most 0.05 eV but for two reaction energies (0.13 and 0.28 eV), whose searches probably found different products. The other 2 weren't compared. RPBE has no dispersion term, so can put a state that dispersion binds, as it does a large adsorbed molecule, far too high. The methods' agreement is therefore also counted without it."}, {"for": ["0, (*Ge)₂(*GeBr)GeBr, bond to *GeBr (a dimer bond)", "1, (*Ge)₂GeBr₂, bond to *Ge (a back bond)", "2, (*Ge)GeBr₃, bond to *Ge (a back bond)"], "about": "Plane-wave PAW DFT on slabs in VASP 6.6.1, with no zero-point terms. A learned potential proposed the structures, r²SCAN+rVV10 converged them, and any other method is a single point on those. Where 17 saddles from the same search were set against experiments, mostly for small molecules on silicon and metals, r²SCAN+rVV10's energy from the gas was off by 0.38 eV on average (70% of their mean size), and too low in 16. Against seven measured activation energies of eliminations from silanes, halodisilanes and germanes in the gas, r²SCAN+rVV10 with zero-point terms was off by 0.18 eV on average (8%), and missed our mark on the changes between like reactions (0.28 eV off, or about 100% of their mean size). On those molecules ωB97M-V (7%) and CCSD(T) (5%) met our marks. The highest step of one atom's removal didn't predict the measured activation energies of eight whole etches of Si and SiO₂, and missed our mark. Three of those, all by halogens or their atoms, had a stage for which no path to a stable product was found, and the other five were off by 0.8 eV on average (about 80%). These checks, and any counts of repeated searches, are from calculations in our DFT code, another code. The quickest 26 of 28 steps that were searched afresh in both codes had the same sort of outcome, though in one a search found only a part of the path. Their r²SCAN+rVV10 barriers and other energies differed by a mean 0.018 eV (under 2%), and by at most 0.05 eV but for two reaction energies (0.13 and 0.28 eV), whose searches probably found different products. The other 2 weren't compared. RPBE has no dispersion term, so can put a state that dispersion binds, as it does a large adsorbed molecule, far too high. The methods' agreement is therefore also counted without it. A value “on a cluster” is a hybrid's on the slab, corrected to the named method on a cluster that is cut from it, and so isn't independent of that hybrid's."}]}, {"quantity": "the adsorption energy, in eV", "methods_and_checks": [{"for": ["0, (*Ge)₂(*GeBr)GeBr, bond to *Ge (a back bond)"], "about": "Plane-wave PAW DFT on slabs in VASP 6.6.1, with no zero-point terms. A learned potential proposed the structures, r²SCAN+rVV10 converged them, and any other method is a single point on those. Where 17 saddles from the same search were set against experiments, mostly for small molecules on silicon and metals, r²SCAN+rVV10's energy from the gas was off by 0.38 eV on average (70% of their mean size), and too low in 16. Against seven measured activation energies of eliminations from silanes, halodisilanes and germanes in the gas, r²SCAN+rVV10 with zero-point terms was off by 0.18 eV on average (8%), and missed our mark on the changes between like reactions (0.28 eV off, or about 100% of their mean size). On those molecules ωB97M-V (7%) and CCSD(T) (5%) met our marks. The highest step of one atom's removal didn't predict the measured activation energies of eight whole etches of Si and SiO₂, and missed our mark. Three of those, all by halogens or their atoms, had a stage for which no path to a stable product was found, and the other five were off by 0.8 eV on average (about 80%). These checks, and any counts of repeated searches, are from calculations in our DFT code, another code. The quickest 26 of 28 steps that were searched afresh in both codes had the same sort of outcome, though in one a search found only a part of the path. Their r²SCAN+rVV10 barriers and other energies differed by a mean 0.018 eV (under 2%), and by at most 0.05 eV but for two reaction energies (0.13 and 0.28 eV), whose searches probably found different products. The other 2 weren't compared. RPBE has no dispersion term, so can put a state that dispersion binds, as it does a large adsorbed molecule, far too high. The methods' agreement is therefore also counted without it."}, {"for": ["0, (*Ge)₂(*GeBr)GeBr, bond to *GeBr (a dimer bond)", "1, (*Ge)₂GeBr₂, bond to *Ge (a back bond)", "2, (*Ge)GeBr₃, bond to *Ge (a back bond)"], "about": "Plane-wave PAW DFT on slabs in VASP 6.6.1, with no zero-point terms. A learned potential proposed the structures, r²SCAN+rVV10 converged them, and any other method is a single point on those. Where 17 saddles from the same search were set against experiments, mostly for small molecules on silicon and metals, r²SCAN+rVV10's energy from the gas was off by 0.38 eV on average (70% of their mean size), and too low in 16. Against seven measured activation energies of eliminations from silanes, halodisilanes and germanes in the gas, r²SCAN+rVV10 with zero-point terms was off by 0.18 eV on average (8%), and missed our mark on the changes between like reactions (0.28 eV off, or about 100% of their mean size). On those molecules ωB97M-V (7%) and CCSD(T) (5%) met our marks. The highest step of one atom's removal didn't predict the measured activation energies of eight whole etches of Si and SiO₂, and missed our mark. Three of those, all by halogens or their atoms, had a stage for which no path to a stable product was found, and the other five were off by 0.8 eV on average (about 80%). These checks, and any counts of repeated searches, are from calculations in our DFT code, another code. The quickest 26 of 28 steps that were searched afresh in both codes had the same sort of outcome, though in one a search found only a part of the path. Their r²SCAN+rVV10 barriers and other energies differed by a mean 0.018 eV (under 2%), and by at most 0.05 eV but for two reaction energies (0.13 and 0.28 eV), whose searches probably found different products. The other 2 weren't compared. RPBE has no dispersion term, so can put a state that dispersion binds, as it does a large adsorbed molecule, far too high. The methods' agreement is therefore also counted without it. A value “on a cluster” is a hybrid's on the slab, corrected to the named method on a cluster that is cut from it, and so isn't independent of that hybrid's."}]}, {"quantity": "the reaction energy, in eV", "methods_and_checks": [{"for": ["0, (*Ge)₂(*GeBr)GeBr, bond to *Ge (a back bond)"], "about": "Plane-wave PAW DFT on slabs in VASP 6.6.1, with no zero-point terms. A learned potential proposed the structures, r²SCAN+rVV10 converged them, and any other method is a single point on those. Where 17 saddles from the same search were set against experiments, mostly for small molecules on silicon and metals, r²SCAN+rVV10's energy from the gas was off by 0.38 eV on average (70% of their mean size), and too low in 16. Against seven measured activation energies of eliminations from silanes, halodisilanes and germanes in the gas, r²SCAN+rVV10 with zero-point terms was off by 0.18 eV on average (8%), and missed our mark on the changes between like reactions (0.28 eV off, or about 100% of their mean size). On those molecules ωB97M-V (7%) and CCSD(T) (5%) met our marks. The highest step of one atom's removal didn't predict the measured activation energies of eight whole etches of Si and SiO₂, and missed our mark. Three of those, all by halogens or their atoms, had a stage for which no path to a stable product was found, and the other five were off by 0.8 eV on average (about 80%). These checks, and any counts of repeated searches, are from calculations in our DFT code, another code. The quickest 26 of 28 steps that were searched afresh in both codes had the same sort of outcome, though in one a search found only a part of the path. Their r²SCAN+rVV10 barriers and other energies differed by a mean 0.018 eV (under 2%), and by at most 0.05 eV but for two reaction energies (0.13 and 0.28 eV), whose searches probably found different products. The other 2 weren't compared. RPBE has no dispersion term, so can put a state that dispersion binds, as it does a large adsorbed molecule, far too high. The methods' agreement is therefore also counted without it."}, {"for": ["0, (*Ge)₂(*GeBr)GeBr, bond to *GeBr (a dimer bond)", "1, (*Ge)₂GeBr₂, bond to *Ge (a back bond)", "2, (*Ge)GeBr₃, bond to *Ge (a back bond)"], "about": "Plane-wave PAW DFT on slabs in VASP 6.6.1, with no zero-point terms. A learned potential proposed the structures, r²SCAN+rVV10 converged them, and any other method is a single point on those. Where 17 saddles from the same search were set against experiments, mostly for small molecules on silicon and metals, r²SCAN+rVV10's energy from the gas was off by 0.38 eV on average (70% of their mean size), and too low in 16. Against seven measured activation energies of eliminations from silanes, halodisilanes and germanes in the gas, r²SCAN+rVV10 with zero-point terms was off by 0.18 eV on average (8%), and missed our mark on the changes between like reactions (0.28 eV off, or about 100% of their mean size). On those molecules ωB97M-V (7%) and CCSD(T) (5%) met our marks. The highest step of one atom's removal didn't predict the measured activation energies of eight whole etches of Si and SiO₂, and missed our mark. Three of those, all by halogens or their atoms, had a stage for which no path to a stable product was found, and the other five were off by 0.8 eV on average (about 80%). These checks, and any counts of repeated searches, are from calculations in our DFT code, another code. The quickest 26 of 28 steps that were searched afresh in both codes had the same sort of outcome, though in one a search found only a part of the path. Their r²SCAN+rVV10 barriers and other energies differed by a mean 0.018 eV (under 2%), and by at most 0.05 eV but for two reaction energies (0.13 and 0.28 eV), whose searches probably found different products. The other 2 weren't compared. RPBE has no dispersion term, so can put a state that dispersion binds, as it does a large adsorbed molecule, far too high. The methods' agreement is therefore also counted without it. A value “on a cluster” is a hybrid's on the slab, corrected to the named method on a cluster that is cut from it, and so isn't independent of that hybrid's."}], "members": [{"member": "0, (*Ge)₂(*GeBr)GeBr, bond to *Ge (a back bond)", "note": "Its own record lists a doubt.", "r²SCAN+rVV10": 0.47, "HSE06-D3(BJ)": 0.48, "rev-vdW-DF2": 0.4, "RPBE": 1.34}, {"member": "0, (*Ge)₂(*GeBr)GeBr, bond to *GeBr (a dimer bond)", "note": "It's to the lowest product found. The path's own is +0.42 eV in r²SCAN+rVV10. ", "r²SCAN+rVV10": 0.13, "HSE06-D3(BJ)": 0.03, "rev-vdW-DF2": 0.11, "RPBE": 1.21}, {"member": "1, (*Ge)₂GeBr₂, bond to *Ge (a back bond)", "note": "Its own record lists a doubt. Its layer is crowded, and the value includes that strain or its relief. This value counts from a form of the surface 0.30 eV below the prepared one in r²SCAN+rVV10. In that form Ge52's Br and H have traded places, and the value includes their changing back. ", "r²SCAN+rVV10": 0.14, "HSE06-D3(BJ)": 0.14, "rev-vdW-DF2": 0.18, "RPBE": 0.92}, {"member": "2, (*Ge)GeBr₃, bond to *Ge (a back bond)", "note": "Its own record lists a doubt. Earlier steps left its group in a pit, and the value includes the relief of any strain there. Its layer is crowded, and the value includes that strain or its relief.", "r²SCAN+rVV10": -1.01, "HSE06-D3(BJ)": -0.6, "rev-vdW-DF2": -0.78, "RPBE": -2.61, "ωB97M-V on a cluster": -0.73}], "agreement": {"margin": 0.03, "all methods but RPBE and ωB97M-V on a cluster": {"on_each_member's_sign": {"agree": 3, "disagree": 0, "too_close_to_tell": 1}, "on_each_pair's_order": {"agree": 5, "disagree": 0, "too_close_to_tell": 1}}, "all methods": {"on_each_member's_sign": {"agree": 3, "disagree": 0, "too_close_to_tell": 1}, "on_each_pair's_order": {"agree": 5, "disagree": 1}}, "HSE06-D3(BJ) against r²SCAN+rVV10": {"on_each_member's_sign": {"agree": 3, "disagree": 0, "too_close_to_tell": 1}, "on_each_pair's_order": {"agree": 5, "disagree": 0, "too_close_to_tell": 1}, "mean_difference": 0.08, "mean_absolute_difference_as_percent_of_the_mean_size": 29.7, "mean_absolute_difference_in_changes_between_members_as_percent_of_their_mean_size": 34.6}, "rev-vdW-DF2 against r²SCAN+rVV10": {"on_each_member's_sign": {"agree": 4, "disagree": 0}, "on_each_pair's_order": {"agree": 5, "disagree": 0, "too_close_to_tell": 1}, "mean_difference": 0.045, "mean_absolute_difference_as_percent_of_the_mean_size": 20.6, "mean_absolute_difference_in_changes_between_members_as_percent_of_their_mean_size": 21.6}, "RPBE against r²SCAN+rVV10": {"on_each_member's_sign": {"agree": 4, "disagree": 0}, "on_each_pair's_order": {"agree": 5, "disagree": 0, "too_close_to_tell": 1}, "mean_difference": 0.283, "mean_absolute_difference_as_percent_of_the_mean_size": 247.4, "mean_absolute_difference_in_changes_between_members_as_percent_of_their_mean_size": 182.7}}}]}